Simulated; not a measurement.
{"formula": "CdZn4Te4Se", "space_group": "Imm2", "property": "Pockels effect", "method": {"name": "r²SCAN perturbation theory for χ⁽²⁾, the Raman tensors and the Born charges, and r²SCAN+rVV10 finite displacements for the vibrations at Γ, in a clamped cell at 0 K and at low optical frequency", "program": "The DFT code, with our own scripts for combining those by Veithen, Gonze and Ghosez's formula", "known_error": "In our tests on ten bulk crystals with gaps over 1.5 eV in r²SCAN, a main entry was typically 16% from the measured one and 0.6 to 1.3 times it, but three or four times off against films of AlN and GaN, and other entries were rougher."}, "notes": ["r is in Voigt's notation, with x, y and z along a, b and c. Symmetry gives the entries that aren't listed, and all change sign in the inverted crystal.", "Each largest value is over all polarisations of the light and directions of the field. The field's sense, which isn't given, is the one that makes r positive, and its parts' signs follow that.", "A field E changes the refractive index n by −n³rE/2.", "The values leave out spin–orbit coupling.", "The remaining notes are on the crystal's structure and ground state.", "The gap in r²SCAN+rVV10 is typically 20 to 30% too narrow, by our tests.", "With spin–orbit coupling a gap in r²SCAN+rVV10 is usually too narrow, so it needn't be nearer the real one than the gap without."], "values": {"largest_r_pm_per_V": 4.4, "largest_n3r_pm_per_V": 91.8, "largest_n3r_over_the_permittivity_along_the_field_pm_per_V": 8.92, "of_the_largest_r": {"light_polarised": "at θ = 55° from z and φ = 0° from x", "field": "at θ = 55° from z and φ = 0° from x", "electrons_part_pm_per_V": 4.14, "ions_part_pm_per_V": 0.26, "clamped_permittivity_along_the_field": 10.3, "vibrations_that_give_most": [{"frequency_cm-1": 155, "part_pm_per_V": 0.07, "kinetic_energy": "41% on Zn, 40% on Cd and 15% on Se"}, {"frequency_cm-1": 174, "part_pm_per_V": 0.07, "kinetic_energy": "48% on Se, 23% on Cd, 19% on Zn and 10% on Te"}]}, "r_pm_per_V": {"r51": 3.8, "r13": 3.8, "r42": -3.69, "r23": -3.6, "r33": 0.08}, "electrons_parts_pm_per_V": {"r51": 3.57, "r13": 3.59, "r42": -3.36, "r23": -3.4, "r33": 0.06}, "ions_parts_pm_per_V": {"r51": 0.22, "r13": 0.21, "r42": -0.33, "r23": -0.2, "r33": 0.02}, "refractive_indices_for_light_polarised": {"along a": 2.752, "along b": 2.74, "along c": 2.756}}, "structure": {"cell": {"a": 4.304, "b": 21.417, "c": 6.097}, "sites": [["Cd", "2a", 0, 0, 0], ["Zn", "4d", 0, 0.2029, 0.0334], ["Zn", "4d", 0, 0.4032, 0.0313], ["Te", "4d", 0, 0.1029, 0.2845], ["Te", "4d", 0, 0.3027, 0.2844], ["Se", "2b", 0, 0.5, 0.2459]], "relaxed_in": "r²SCAN+rVV10", "starting_structure": "a calculated one, made by putting other elements into a structure from the Materials Project or the Crystallography Open Database and relaxing it with the learned potential PET-OMat"}, "ground_state": {"method": "r²SCAN+rVV10", "program": "dft", "energy_above_hull_meV_per_atom": 13, "magnetic_order": "none"}, "notes_on_the_results": {"notes": ["The electrons' response keeps r²SCAN's own gap, which is about 1.6 eV on its k-mesh, though a mesh can miss the band edges. The cell is clamped, as above its acoustic resonances, so the part that a piezoelectric strain adds is left out.", "The product n³r is largest for about the same light and field as r.", "The ratio of n³r to the clamped permittivity along the field is largest for about the same light and field as r."]}, "run_times": {"this_property": ["r²SCAN DFPT Raman tensors and χ⁽²⁾ with their ground state (10 atoms, 48 k-points, 384-point k-mesh for the density and further k-points of its own for the field's response): 28 min on 16 vCPUs (AMD EPYC).", "r²SCAN+rVV10 finite-difference Γ-point phonons with their ground state (10 atoms, 64 k-points): 80 s on 16 vCPUs (AMD EPYC).", "r²SCAN DFPT permittivity and Born charges with their ground state (10 atoms, 64 k-points, 432-point k-mesh for the density and further k-points of its own for the field's response): 1.7 min on 16 vCPUs (AMD EPYC).", "Together these used 8.3 vCPU-hours."]}}